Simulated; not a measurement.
{"material": "amorphous SiO₂/largely crystalline HfO₂ with an oxide layer of 75% Zr and 25% Mg", "family": "dipole layers between amorphous silica and largely crystalline hafnia", "design": {"dopant": "Mg", "codopant": "Zr", "share": 75}, "added_cations_1e14_per_cm2": {"Mg": 1.81, "Zr": 5.44}, "method": "Learned potentials made this structure. NEP89 quenched the two films, and PET-MAD relaxed them, and then, with every mass set to 25 u, melted the middle of the stack at 5000 K, held it at 3200 K for 4.5 ps, cooled it to 1400 K in 9 ps and then to 100 K, and relaxed it. r²SCAN at 500 eV (PAW, Γ point, dipole correction) then relaxed it for up to 12 steps, towards 0.12 eV/Å. Atoms tagged 0 stayed where the potentials put them, and those tagged 2 moved as one body. The undoped stacks' and crystalline oxides' values were calculated beforehand in the DFT code, with the same PAW files. A threshold shift is the vacuum step of a blank, which is the same stack with a layer of HfO₂, less this stack's.", "check_against_measurements": "This method missed its check: for six elements, differences between mean shifts were 0.32 V off, where 0.25 was allowed and predicting no change gives 0.44. That supports a large change's direction, and not its size. The other quantities are unchecked. No measured shift was compared for Zr.", "limits": "There is no silicon channel, gate metal or fixed charge, and the layer was put at the interface by hand. The potentials have no explicit long-range electrostatics. PET-MAD's energies favour large dipoles more than r²SCAN's do, so it probably exaggerates differences between layers. The slab's free faces can set its gap. The melt's height is fixed by an assumed volume for each oxide, which the added thickness mostly repeats.", "note": "This is one small glass. Its step scatters from glass to glass by 0.6 to 1.2 V, depending on the layer, so only the mean of many is a prediction. A state's shares are as the DFT code divides it among the atoms, and another division would give other shares.", "zero_of_the_shifts": "The blank only adds HfO₂ to HfO₂, which should shift nothing, yet its vacuum step lies 0.26 ± 0.05 V from that of the stack with no layer, for an unknown cause. So the zero of these shifts is unsure by about that much, and those from the blank were mostly more negative than the measured ones. This layer's mean shift is negative from the blank and positive from the stack with no layer, so the calculation doesn't show which way it moves a threshold.", "threshold_shift_of_all_cells_V": {"mean": -0.092, "standard_error": 0.061, "cells": 128, "mean_from_the_stack_with_no_layer": 0.173}, "r2SCAN": {"vacuum_step_hafnia_less_silica_eV": -1.601, "slab_gap_eV": 4.286, "highest_filled_state_shares": {"Si": 0.0, "O": 0.95, "Hf": 0.05, "Zr": 0.0, "Mg": 0.0}, "lowest_empty_state_shares": {"Si": 0.01, "O": 0.29, "Hf": 0.18, "Zr": 0.52, "Mg": 0.0}, "threshold_shift_V": -0.093, "largest_force_left_eV_per_angstrom": 0.12, "dopants": {"Mg": {"effective_coordination_number": 3.93, "oxygen_bond_angstrom": 1.968, "share_of_its_oxygens_on_Si": 0.67, "share_of_its_oxygens_on_Hf": 0.17}, "Zr": {"effective_coordination_number": 5.06, "oxygen_bond_angstrom": 2.09, "share_of_its_oxygens_on_Si": 0.32, "share_of_its_oxygens_on_Hf": 0.56}}, "Si_O_Si_bridges": 43, "oxygens_on_one_Si": 10, "O_O_bonds": 0}, "structure_from_the_learned_potentials": {"cell_angstrom": [10.5, 10.5, 29.0], "elements": "Si O O O O O Si O O O O O Si Si O Si O O O Si O O O Si O Si Si Si O O Si Si O Si Si Si O O O Si Si O Si O O Si O O O O O Si O Si O O O O Si O Si O Si O O O O O O O O O O O O O O O Hf Hf O O O O O Hf Hf Hf Hf O O O O O O O Hf O Hf Hf O Hf O Hf Hf O O O O O Hf O O O O O O Hf O O O Hf O O Hf Hf O Hf O O Hf O Hf Hf O Hf O O O O O O Hf Hf O Zr Zr Zr O O O O Zr Mg O O O Zr Mg O Zr O O O O O", "tags": "1101111100111111100001001000011101100010000010000010101010100010111001111112221212212121112122112122222122211121121221121211111222122122111222111111111111111111111111", "positions_angstrom": [[0.889, 8.27, 14.421], [2.434, 8.624, 13.959], [5.498, 1.942, 7.773], [3.763, 5.937, 12.402], [2.781, 3.534, 12.546], [4.058, 9.822, 10.18], [2.408, 6.53, 9.426], [9.225, 1.542, 15.168], [8.62, 5.064, 6.673], [3.021, 6.167, 7.979], [3.811, 0.723, 12.31], [9.058, 5.009, 11.494], [4.775, 8.402, 10.342], [7.364, 0.733, 12.208], [2.168, 5.282, 10.42], [8.783, 8.388, 12.839], [6.459, 5.782, 11.633], [2.45, 4.68, 5.77], [6.457, 4.384, 8.002], [3.416, 8.642, 6.234], [3.221, 0.674, 7.413], [8.04, 5.927, 9.327], [1.993, 8.897, 7.03], [6.089, 3.212, 6.951], [0.959, 6.907, 15.303], [8.752, 9.887, 7.295], [2.376, 6.126, 6.464], [6.188, 8.374, 7.785], [5.011, 3.895, 5.947], [4.01, 1.804, 9.908], [2.459, 4.995, 12.033], [4.569, 0.662, 10.924], [9.232, 0.253, 5.996], [7.953, 6.064, 10.943], [10.03, 4.817, 12.78], [0.744, 7.982, 7.557], [3.233, 3.182, 7.766], [9.786, 8.64, 7.468], [1.095, 7.471, 9.092], [7.53, 5.58, 7.789], [8.826, 3.444, 6.574], [0.48, 1.343, 7.613], [0.002, 1.269, 6.054], [3.533, 9.895, 5.204], [3.628, 7.356, 10.037], [3.462, 3.5, 6.166], [7.404, 2.807, 6.103], [4.726, 8.61, 7.167], [8.807, 0.345, 8.614], [3.287, 2.171, 5.26], [8.134, 7.882, 14.242], [3.953, 1.818, 8.315], [1.007, 5.488, 12.68], [2.821, 0.724, 5.807], [8.492, 1.687, 11.57], [9.991, 2.781, 5.646], [6.181, 0.593, 11.095], [9.069, 2.975, 8.116], [5.257, 6.575, 12.459], [6.768, 6.92, 7.367], [9.789, 1.638, 8.673], [0.836, 6.633, 6.626], [10.088, 1.86, 11.688], [7.237, 9.408, 7.121], [5.251, 8.094, 11.85], [10.5, 1.933, 10.114], [10.417, 8.302, 13.07], [3.229, 7.18, 5.553], [1.272, 0.677, 5.292], [8.412, 7.516, 11.521], [6.744, 1.465, 13.494], [6.082, 8.384, 9.39], [8.97, 5.512, 19.948], [5.984, 1.98, 19.84], [8.738, 1.844, 20.177], [10.025, 5.432, 23.747], [1.968, 5.438, 23.786], [7.536, 3.69, 21.978], [2.135, 2.454, 18.248], [0.82, 0.182, 23.367], [0.725, 2.029, 19.605], [10.063, 3.682, 21.79], [1.97, 8.932, 23.786], [8.15, 9.863, 12.592], [4.77, 5.444, 23.728], [7.441, 1.661, 18.435], [3.401, 8.937, 22.252], [9.824, 3.64, 19.503], [2.136, 8.215, 18.402], [3.805, 8.871, 19.992], [4.772, 1.943, 23.73], [1.342, 9.807, 19.159], [10.062, 7.184, 21.79], [4.811, 7.189, 21.77], [0.82, 4.171, 18.144], [6.564, 4.263, 15.271], [8.653, 5.44, 22.274], [3.956, 7.257, 17.958], [8.653, 1.94, 22.274], [0.821, 7.185, 23.369], [7.538, 7.192, 21.979], [6.061, 0.192, 23.362], [4.77, 8.941, 23.726], [4.991, 6.934, 19.624], [0.822, 3.684, 23.369], [2.282, 0.184, 21.968], [4.81, 3.687, 21.774], [3.603, 0.783, 17.924], [1.499, 1.516, 16.617], [3.731, 5.417, 20.209], [6.063, 3.691, 23.361], [9.254, 0.505, 18.01], [6.795, 7.617, 18.971], [7.21, 5.442, 23.791], [6.212, 10.218, 18.698], [2.285, 3.687, 21.972], [10.026, 8.94, 23.746], [6.442, 8.824, 17.256], [5.566, 6.758, 14.036], [1.972, 1.933, 23.786], [4.93, 9.266, 15.929], [6.063, 7.192, 23.358], [9.106, 8.907, 20.004], [3.739, 5.52, 15.839], [8.914, 7.252, 18.854], [5.27, 4.727, 16.851], [7.15, 0.405, 16.412], [3.402, 1.936, 22.254], [7.213, 1.943, 23.796], [7.535, 0.193, 21.98], [4.812, 3.654, 19.695], [7.21, 8.943, 23.792], [3.401, 5.439, 22.254], [4.596, 0.334, 19.645], [2.282, 7.187, 21.967], [8.653, 8.942, 22.273], [8.394, 8.547, 17.09], [5.841, 5.152, 18.787], [3.732, 3.699, 17.962], [4.809, 0.19, 21.773], [10.03, 1.934, 23.743], [10.061, 0.18, 21.787], [10.218, 0.196, 19.742], [6.57, 2.113, 15.352], [9.18, 5.268, 14.084], [4.009, 7.416, 15.506], [7.606, 6.131, 15.09], [9.165, 10.284, 16.183], [0.244, 9.51, 15.282], [6.055, 6.786, 16.461], [6.136, 2.778, 17.3], [2.317, 1.031, 14.359], [3.265, 0.261, 16.01], [2.145, 10.311, 12.818], [4.637, 1.768, 15.226], [3.423, 2.055, 20.101], [0.727, 3.897, 15.334], [0.25, 5.442, 16.489], [3.715, 2.223, 13.518], [8.613, 3.23, 18.064], [0.572, 2.089, 14.648], [8.836, 5.952, 16.797], [0.459, 7.095, 18.195], [0.459, 0.831, 12.556], [2.51, 8.88, 16.609], [10.306, 3.17, 12.731]]}, "structure_after_r2SCAN": {"cell_angstrom": [10.5, 10.5, 29.0], "elements": "Si O O O O O Si O O O O O Si Si O Si O O O Si O O O Si O Si Si Si O O Si Si O Si Si Si O O O Si Si O Si O O Si O O O O O Si O Si O O O O Si O Si O Si O O O O O O O O O O O O O O O Hf Hf O O O O O Hf Hf Hf Hf O O O O O O O Hf O Hf Hf O Hf O Hf Hf O O O O O Hf O O O O O O Hf O O O Hf O O Hf Hf O Hf O O Hf O Hf Hf O Hf O O O O O O Hf Hf O Zr Zr Zr O O O O Zr Mg O O O Zr Mg O Zr O O O O O", "tags": "1101111100111111100001001000011101100010000010000010101010100010111001111112221212212121112122112122222122211121121221121211111222122122111222111111111111111111111111", "positions_angstrom": [[0.668, 8.317, 14.382], [2.221, 8.646, 13.916], [5.498, 1.942, 7.773], [3.627, 5.965, 12.372], [2.668, 3.526, 12.44], [3.982, 9.82, 10.062], [2.372, 6.527, 9.412], [8.984, 1.598, 15.108], [8.62, 5.064, 6.673], [3.021, 6.167, 7.979], [3.656, 0.657, 12.249], [8.901, 5.156, 11.646], [4.713, 8.418, 10.301], [7.23, 0.781, 12.17], [2.059, 5.29, 10.391], [8.615, 8.434, 12.768], [6.328, 5.87, 11.606], [2.45, 4.68, 5.77], [6.457, 4.384, 8.002], [3.416, 8.642, 6.234], [3.221, 0.674, 7.413], [8.01, 5.908, 9.343], [1.993, 8.897, 7.03], [6.089, 3.212, 6.951], [0.748, 6.965, 15.27], [8.752, 9.887, 7.295], [2.376, 6.126, 6.464], [6.188, 8.374, 7.785], [5.011, 3.895, 5.947], [3.965, 1.818, 9.906], [2.34, 5.004, 11.997], [4.459, 0.626, 10.885], [9.232, 0.253, 5.996], [7.834, 6.147, 10.938], [9.922, 4.855, 12.863], [0.744, 7.982, 7.557], [3.233, 3.182, 7.766], [9.786, 8.64, 7.468], [1.078, 7.487, 9.091], [7.53, 5.58, 7.789], [8.826, 3.444, 6.574], [0.48, 1.343, 7.613], [0.002, 1.269, 6.054], [3.533, 9.895, 5.204], [3.602, 7.325, 10.036], [3.462, 3.5, 6.166], [7.404, 2.807, 6.103], [4.726, 8.61, 7.167], [8.807, 0.345, 8.614], [3.287, 2.171, 5.26], [7.95, 7.812, 14.106], [3.953, 1.818, 8.315], [0.906, 5.49, 12.684], [2.821, 0.724, 5.807], [8.366, 1.702, 11.493], [9.991, 2.781, 5.646], [6.066, 0.541, 11.065], [9.069, 2.975, 8.116], [5.107, 6.637, 12.428], [6.768, 6.92, 7.367], [9.789, 1.638, 8.673], [0.836, 6.633, 6.626], [9.952, 1.9, 11.671], [7.237, 9.408, 7.121], [5.118, 8.166, 11.843], [10.453, 1.96, 10.125], [10.244, 8.312, 13.001], [3.229, 7.18, 5.553], [1.272, 0.677, 5.292], [8.248, 7.656, 11.393], [6.568, 1.582, 13.387], [6.048, 8.376, 9.39], [8.667, 5.566, 19.86], [5.653, 2.06, 19.733], [8.413, 1.912, 20.087], [9.69, 5.509, 23.66], [1.633, 5.515, 23.7], [7.201, 3.767, 21.892], [1.818, 2.507, 18.142], [0.485, 0.259, 23.28], [0.408, 2.09, 19.496], [9.727, 3.759, 21.703], [1.634, 9.008, 23.7], [8.009, 9.938, 12.662], [4.434, 5.521, 23.641], [7.137, 1.714, 18.356], [3.065, 9.014, 22.165], [9.516, 3.702, 19.392], [1.863, 8.288, 18.31], [3.477, 8.937, 19.911], [4.436, 2.02, 23.643], [1.035, 9.876, 19.033], [9.727, 7.261, 21.704], [4.476, 7.266, 21.683], [0.507, 4.22, 18.03], [6.342, 4.323, 15.188], [8.318, 5.517, 22.188], [3.759, 7.416, 17.858], [8.317, 2.017, 22.187], [0.485, 7.262, 23.282], [7.203, 7.269, 21.892], [5.726, 0.269, 23.275], [4.435, 9.018, 23.639], [4.699, 7.004, 19.555], [0.486, 3.76, 23.282], [1.947, 0.261, 21.882], [4.475, 3.764, 21.687], [3.341, 0.857, 17.846], [1.229, 1.489, 16.542], [3.407, 5.501, 20.112], [5.727, 3.768, 23.275], [8.951, 0.552, 17.933], [6.516, 7.643, 18.918], [6.875, 5.518, 23.704], [5.92, 10.266, 18.634], [1.949, 3.764, 21.885], [9.69, 9.017, 23.659], [6.152, 8.829, 17.227], [5.368, 6.81, 14.01], [1.636, 2.01, 23.699], [4.682, 9.291, 15.854], [5.727, 7.268, 23.272], [8.805, 8.973, 19.91], [3.483, 5.589, 15.784], [8.674, 7.286, 18.756], [5.01, 4.76, 16.777], [6.882, 0.465, 16.323], [3.066, 2.013, 22.168], [6.877, 2.02, 23.71], [7.199, 0.27, 21.893], [4.458, 3.723, 19.614], [6.874, 9.02, 23.705], [3.065, 5.516, 22.167], [4.302, 0.405, 19.561], [1.946, 7.264, 21.88], [8.317, 9.019, 22.186], [8.097, 8.594, 16.998], [5.519, 5.197, 18.714], [3.429, 3.742, 17.854], [4.474, 0.267, 21.686], [9.694, 2.01, 23.656], [9.725, 0.257, 21.7], [9.914, 0.247, 19.655], [6.374, 2.167, 15.269], [9.162, 5.257, 14.256], [3.749, 7.464, 15.41], [7.363, 6.163, 15.079], [8.878, 10.332, 16.107], [-0.028, 9.559, 15.197], [5.833, 6.796, 16.41], [5.868, 2.831, 17.196], [2.144, 1.041, 14.292], [3.069, 0.289, 15.946], [1.96, 10.31, 12.756], [4.455, 1.772, 15.138], [3.084, 2.127, 20.014], [0.676, 3.872, 15.269], [-0.034, 5.426, 16.3], [3.555, 2.196, 13.42], [8.327, 3.267, 17.947], [0.381, 2.061, 14.626], [8.574, 6.008, 16.772], [0.191, 7.164, 18.124], [0.278, 0.852, 12.557], [2.233, 8.954, 16.526], [10.134, 3.204, 12.717]]}, "run_times": ["melt and quench of 2 cells with the learned potential PET-MAD, 64 runs (166 atoms): 2,265 to 5,915 s each on 4 vCPUs (AMD EPYC, Intel Xeon).", "r²SCAN relaxation, 128 runs (166 atoms): 116 to 1,186 s each on 16 vCPUs (AMD EPYC, Intel Xeon).", "HSE06 single point, 4 runs (166 atoms): 663 to 795 s each on 16 vCPUs (AMD EPYC, Intel Xeon)."]}